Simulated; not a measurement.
{"material": "amorphous B₅₁P₂₁Zr₁₈Li₁₀ oxide", "family": "silicate glasses and oxynitrides", "design": {"base": "B", "second": "Li", "second_percent": 10, "third": "P", "third_percent": 21, "fourth": "Zr", "fourth_percent": 18, "nitrogen": 0}, "nominal_atomic_percent": {"B": 18.89, "Li": 3.7, "O": 62.96, "P": 7.78, "Zr": 6.67}, "method": "One cell of this glass, which learned potentials quenched from the melt and DFT then relaxed. One cell's values scatter about the glass's. Springs kept the hot anions from pairing. So fast a quench leaves more disorder than a real glass has, and the composition may really crystallise or unmix. VASP then calculated the cells in r²SCAN+rVV10 at one k-point, without spin. A cell counts as relaxed if no force is over 0.15 eV/Å. A learned potential proposes how the ions follow a strain or a field, and directions in which it slides are pinned. That can leave one cell's modulus a fifth too high. The moduli are Voigt's averages, an upper bound. Neighbours are counted within 1.32 times the cation's usual distance to its three nearest anions, and their means are over the cations. The mean bond length averages each kind of bond's median. The formation energy is from the elements' crystals and molecules, whose runs had their own cutoff and k-meshes, with no correction. The electrons' responses are plain r²SCAN's. The spectrum is of independent electrons on a finer mesh, with the empty bands raised by HSE06's shift. Tauc's line is fitted where α is 30,000 to 200,000 per cm, and no gap is given where it ends well below the cells' lowest transitions. The index is at 633 nm, from ε∞ in a finite field, with that spectrum's dispersion.", "check_against_measurements": {"summary": "Against measurements on dense films and bulk glasses of oxides and oxynitrides, this method's mean error, and its root-mean-square error in a change, were: density 1% low and 5% (45 cases); Young's modulus 18% low and 21% (29 cases); index 1% high and 3% (34 cases); dielectric constant κ 3% low and 37% (76 cases); Tauc gap 13% low and 23% (31 cases, and 1 with no value). Over amorphous materials of all sorts, they were 1% high and 2% for 50 bond lengths, and 1% high and 13% for 53 coordination numbers. No formation energy or thermal conductivity was compared.", "properties": {"density": {"bar": "met", "least_change_taken_as_resolved": "12%"}, "Young's modulus": {"bar": "missed, with an error in a change of 21% (23% among films), against a bar of 11% and 64% for predicting no change", "least_change_taken_as_resolved": "26%"}, "refractive index": {"bar": "missed, with an error in a change of 4.1% among films, against a bar of 3.5% and 19% for predicting no change", "least_change_taken_as_resolved": "7%"}, "dielectric constant κ": {"bar": "missed, with an error in a change of 37% (45% among films), against a bar of 15% and 90% for predicting no change", "least_change_taken_as_resolved": "57%"}, "Tauc gap": {"bar": "missed, with an error in a change of 23%, against a bar of 9% and 39% for predicting no change", "least_change_taken_as_resolved": "26%"}, "mean bond length": {"bar": "missed, with an error in a change of 2.7% among films, against a bar of 2% and 22% for predicting no change", "least_change_taken_as_resolved": "4%"}, "mean coordination number": {"bar": "missed, with an error in a change of 13% (15% among films), against a bar of 10% and 69% for predicting no change", "least_change_taken_as_resolved": "17%"}}}, "atoms_in_the_cell": {"B": 19, "Li": 3, "O": 64, "P": 8, "Zr": 7}, "density_g_per_cm3": 3.139, "youngs_modulus_gpa": 91.167, "mean_coordination": 4.135, "mean_bond_length_angstrom": 1.697, "formation_energy_ev_per_atom": -2.74, "bulk_modulus_gpa": 58.042, "shear_modulus_gpa": 36.814, "failures": [], "structure_from_the_learned_potential": {"cubic_cell_side_angstrom": 10.39, "positions_angstrom": {"B": [[3.066, 4.759, 3.251], [7.247, 5.473, 5.006], [4.82, 2.871, 8.107], [3.078, 2.563, 2.171], [4.819, 9.908, 0.241], [8.537, 7.94, 0.462], [8.215, 3.824, 9.04], [8.219, 10.2, 0.066], [2.488, 6.468, 10.138], [6.985, 2.039, 4.113], [5.14, 8.391, 2.078], [7.833, 1.261, 8.458], [0.884, 7.602, 7.267], [10.344, 7.513, 9.436], [4.379, 3.333, 0.039], [3.818, 0.734, 8.607], [9.14, 5.681, 0.134], [6.877, 7.032, 3.247], [5.814, 3.518, 5.795]], "Li": [[8.624, 2.474, 0.615], [2.322, 8.922, 9.982], [6.232, 6.779, 0.353]], "O": [[0.008, 3.751, 6.657], [4.48, 3.72, 9.144], [3.665, 5.703, 4.0], [0.186, 3.561, 4.215], [0.45, 6.716, 4.35], [4.982, 3.332, 6.867], [1.195, 0.179, 10.28], [9.64, 3.236, 1.989], [8.134, 4.516, 7.932], [6.536, 4.655, 5.801], [3.395, 7.108, 9.242], [8.629, 4.356, 10.248], [3.245, 3.271, 0.758], [4.108, 6.165, 7.029], [10.33, 8.819, 2.695], [0.575, 2.534, 9.737], [3.928, 10.158, 9.675], [1.568, 2.043, 5.679], [2.638, 1.556, 8.736], [5.109, 8.339, 7.938], [2.512, 7.933, 3.612], [9.861, 8.213, 0.129], [5.92, 2.571, 4.828], [9.935, 1.232, 3.421], [6.769, 5.78, 3.762], [10.191, 5.651, 1.137], [4.25, 8.336, 5.611], [7.802, 7.938, 3.542], [7.863, 9.142, 6.13], [5.755, 0.441, 0.754], [1.249, 6.202, 7.118], [7.95, 2.442, 9.143], [7.362, 0.707, 4.659], [3.496, 3.473, 3.163], [4.613, 9.19, 3.076], [1.952, 5.095, 2.444], [8.112, 6.652, 0.542], [1.711, 2.166, 2.043], [9.031, 0.571, 0.814], [8.374, 6.079, 5.5], [4.083, 1.469, 2.201], [8.183, 2.911, 4.057], [5.557, 2.914, 0.729], [9.764, 6.263, 9.214], [1.792, 8.358, 6.456], [2.398, 9.823, 2.055], [5.905, 7.308, 2.266], [10.286, 9.869, 5.235], [2.119, 7.327, 0.742], [9.864, 7.649, 6.833], [7.694, 8.984, 0.53], [2.802, 10.301, 4.483], [7.84, 0.1, 9.156], [3.525, 10.193, 7.322], [4.844, 8.655, 0.765], [7.671, 1.201, 7.071], [2.035, 5.227, 9.977], [5.74, 6.23, 9.062], [0.903, 8.07, 8.676], [5.695, 10.275, 6.367], [4.957, 1.525, 8.414], [0.481, 0.684, 7.934], [6.637, 1.758, 2.645], [2.113, 4.469, 5.464]], "P": [[9.562, 2.696, 3.401], [1.041, 3.445, 5.584], [3.053, 9.34, 3.345], [5.492, 1.67, 1.673], [7.238, 0.085, 6.043], [4.604, 6.787, 8.305], [1.17, 1.24, 9.174], [4.605, 9.216, 6.742]], "Zr": [[0.887, 7.013, 2.38], [9.384, 8.124, 4.823], [0.453, 0.222, 1.885], [2.651, 6.571, 5.51], [9.594, 5.597, 7.088], [1.111, 3.944, 0.876], [1.441, 0.024, 6.13]]}}, "structure_relaxed_by_dft": {"cubic_cell_side_angstrom": 10.416, "positions_angstrom": {"B": [[3.066, 4.765, 3.265], [7.273, 5.488, 5.025], [4.834, 2.88, 8.122], [3.081, 2.567, 2.172], [4.834, 9.93, 0.242], [8.552, 7.97, 0.459], [8.24, 3.838, 9.049], [8.218, 10.239, 0.076], [2.498, 6.49, 10.167], [6.994, 2.031, 4.125], [5.147, 8.409, 2.086], [7.83, 1.267, 8.48], [0.901, 7.624, 7.284], [10.372, 7.543, 9.452], [4.389, 3.335, 0.04], [3.836, 0.735, 8.628], [9.172, 5.701, 0.126], [6.898, 7.056, 3.263], [5.83, 3.521, 5.808]], "Li": [[8.624, 2.503, 0.615], [2.333, 8.95, 10.018], [6.25, 6.778, 0.362]], "O": [[0.012, 3.773, 6.668], [4.5, 3.719, 9.169], [3.661, 5.723, 4.007], [0.173, 3.553, 4.233], [0.426, 6.724, 4.356], [4.995, 3.345, 6.881], [1.2, 0.19, 10.304], [9.66, 3.249, 2.002], [8.163, 4.539, 7.942], [6.572, 4.65, 5.809], [3.406, 7.137, 9.265], [8.671, 4.368, 10.258], [3.251, 3.278, 0.761], [4.121, 6.183, 7.066], [10.352, 8.827, 2.685], [0.597, 2.547, 9.747], [3.945, 10.185, 9.696], [1.563, 2.057, 5.695], [2.651, 1.552, 8.758], [5.124, 8.352, 7.954], [2.5, 7.959, 3.64], [9.868, 8.263, 0.098], [5.934, 2.567, 4.844], [9.963, 1.234, 3.419], [6.789, 5.8, 3.779], [10.224, 5.671, 1.132], [4.26, 8.355, 5.629], [7.822, 7.968, 3.566], [7.906, 9.173, 6.155], [5.768, 0.435, 0.769], [1.264, 6.217, 7.128], [7.957, 2.456, 9.152], [7.373, 0.699, 4.68], [3.498, 3.48, 3.169], [4.602, 9.197, 3.085], [1.948, 5.099, 2.451], [8.14, 6.672, 0.539], [1.709, 2.172, 2.043], [9.043, 0.587, 0.815], [8.398, 6.107, 5.517], [4.09, 1.467, 2.197], [8.203, 2.898, 4.064], [5.565, 2.901, 0.734], [9.793, 6.288, 9.234], [1.804, 8.383, 6.469], [2.393, 9.847, 2.074], [5.929, 7.337, 2.277], [10.333, 9.897, 5.244], [2.119, 7.347, 0.747], [9.902, 7.673, 6.851], [7.71, 9.015, 0.551], [2.82, 10.322, 4.497], [7.824, 0.112, 9.192], [3.543, 10.211, 7.332], [4.853, 8.678, 0.771], [7.684, 1.192, 7.088], [2.053, 5.243, 10.008], [5.746, 6.246, 9.091], [0.923, 8.082, 8.697], [5.726, 10.274, 6.391], [4.972, 1.53, 8.429], [0.496, 0.688, 7.953], [6.637, 1.752, 2.658], [2.1, 4.487, 5.448]], "P": [[9.581, 2.697, 3.407], [1.038, 3.458, 5.591], [3.05, 9.359, 3.36], [5.5, 1.664, 1.682], [7.261, 0.078, 6.062], [4.616, 6.814, 8.337], [1.183, 1.245, 9.191], [4.621, 9.234, 6.757]], "Zr": [[0.889, 7.015, 2.398], [9.411, 8.149, 4.84], [0.442, 0.215, 1.881], [2.679, 6.584, 5.549], [9.623, 5.621, 7.103], [1.114, 3.953, 0.868], [1.46, 0.035, 6.139]]}}, "run_times": ["melt and quench on the learned potential PET-MAD-S 1.6 (with VASP's single points, to correct its pressure), 6 runs (97 to 101 atoms): 6,426 to 9,537 s each on 4 vCPUs (AMD EPYC).", "r²SCAN+rVV10 relaxation in VASP, 6 runs (97 to 101 atoms): 265 to 889 s each on 16 vCPUs (AMD EPYC, Intel Xeon).", "r²SCAN response to a field in VASP, 4 runs (97 to 101 atoms): 746 to 2,139 s each on 16 vCPUs (AMD EPYC, Intel Xeon).", "r²SCAN+rVV10 force constants in VASP, 4 runs (97 to 101 atoms): 485 to 593 s each on 16 vCPUs (AMD EPYC).", "r²SCAN+rVV10 elastic constants in VASP, 6 runs (97 to 101 atoms): 627 to 1,314 s each on 16 vCPUs (AMD EPYC).", "HSE06 levels in VASP, 4 runs (97 to 101 atoms): 131 to 209 s each on 16 vCPUs (AMD EPYC, Intel Xeon).", "r²SCAN optical spectrum in VASP, 4 runs (97 to 101 atoms): 459 to 888 s each on 16 vCPUs (AMD EPYC, Intel Xeon).", "r²SCAN response to a field in VASP (again, by damped steps, as the Born charges had missed their sum rule) (97 atoms): 983 s on 16 vCPUs (Intel Xeon)."]}